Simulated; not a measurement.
{"formula": "Li2NiO3", "space_group": "C2/m", "property": "lattice thermal conductivity", "of": {"temperature_K": 600}, "method": {"name": "the phonons' Boltzmann equation with three-phonon, four-phonon and isotope scattering, and wave-like tunnelling between branches, on forces from r²SCAN+U", "program": "The DFT code, phono3py 4.13 and FourPhonon 1.3, with our own scripts for the force constants", "known_error": "In our test of r²SCAN near 300 K on 7 crystals with such strongly damped phonons, it was typically a factor of 1.4 from the measured value, and mostly too low."}, "notes": ["The crystal is taken as perfectly ordered, and any mixing of its elements on one kind of site, as in a solid solution, would usually lower the conductivity, and greatly if their masses differ widely.", "The conductivity is a mean over directions, for the perfect lattice as it is at 0 K, whether or not that survives to this temperature.", "The force constants were fitted to the forces in 118 randomly displaced supercells, with Born charges found by perturbation theory with r²SCAN+U.", "The strongest bonds set the cubic forces' share, which says little of a loosely held atom.", "The carriers' medians are weighted by the heat that each mode carries, and that of the free path needn't be the product of the other two. These medians follow whichever modes still carry the heat, so more scattering can raise them.", "Branches are counted from the lowest at each wavevector.", "The phonons' mesh has 810 wavevectors, and a listed mode's share of the heat is that of all its equivalent wavevectors together. The modes nearest Γ also stand for the longer waves that the mesh misses, so their shares, and those of the lowest frequencies, depend on the mesh. The four-phonon rates are sampled at random, so the lifetime and share of a mode that is scattered mostly that way can be far off.", "Tunnelling between branches is in the conductivity, and is left out of the shares of the heat and of the medians.", "An element's sites are numbered in the order in which the structure lists them.", "Wavevectors q are in the reciprocal axes of the conventional cell.", "The remaining notes are on the crystal's structure and ground state.", "In a compound of low-spin Fe, Co or Ni without moments, the gap in r²SCAN+U can be too wide as well as too narrow."], "caution": "Some of these results are doubtful; see the notes after them.", "structure": {"cell": {"a": 4.838, "b": 8.369, "c": 4.943, "beta": 109.28}, "sites": [["Li", "2a", 0, 0, 0], ["Li", "2d", 0, 0.5, 0.5], ["Li", "4g", 0, 0.3374, 0], ["Ni", "4h", 0, 0.1669, 0.5], ["O", "4i", 0.2185, 0, 0.725], ["O", "8j", 0.2469, 0.1787, 0.2781]], "relaxed_in": "r²SCAN+U (U = 2.4 eV on Ni)", "starting_structure": "a calculated one from the Materials Project"}, "values": {"conductivity_W_per_m_K": 5.7, "conductivity_by_axis_W_per_m_K": {"a": 6.8, "b": 6.4, "c": 4.1}, "principal_conductivities_W_per_m_K": [3.7, 6.4, 6.8], "isotopically_pure_conductivity_W_per_m_K": 5.7, "conductivity_in_100_nm_grains_W_per_m_K": 4.9, "conductivity_by_axis_within_one_100_nm_grain_W_per_m_K": {"a": 5.8, "b": 5.7, "c": 3.4}, "frequency_below_which_heat_is_carried_in_100_nm_grains_cm-1": {"50%": 145, "90%": 397}, "percent_of_heat_by_the_lowest_three_branches_in_100_nm_grains": 80, "lattice_thermal_diffusivity_mm2_per_s": 1.2, "isochoric_heat_capacity_MJ_per_m3_K": 4.78, "heat_carriers": {"median_free_path_nm": 9.0, "median_speed_km_per_s": 4.7, "median_lifetime_ps": 1.8, "percent_of_heat_capacity_that_carries_half_the_heat": 1.2}, "frequency_below_which_heat_is_carried_cm-1": {"50%": 136, "90%": 373}, "percent_of_heat_by_frequency_cm-1": {"0 to 100": 33, "100 to 200": 46, "200 to 300": 7, "300 to 400": 6, "400 to 500": 2, "500 to 600": 2, "over 600": 4}, "percent_of_heat_by_branch": {"1": 18, "2": 35, "3": 31, "4": 0, "5": 1, "6": 0, "7 to 36": 15}, "modes_that_carry_the_most_heat": [{"branch": 3, "at": "q = (1/9, 0, 0)", "equivalent_wavevectors": 2, "frequency_cm-1": 67, "speed_km_per_s": 8.2, "lifetime_ps": 12, "percent_of_heat": 3.3}, {"branch": 2, "at": "q = (1/9, 0, −1/9)", "equivalent_wavevectors": 2, "frequency_cm-1": 46, "speed_km_per_s": 5.0, "lifetime_ps": 22, "percent_of_heat": 2.3}, {"branch": 3, "at": "q = (0, 0, 1/9)", "equivalent_wavevectors": 2, "frequency_cm-1": 58, "speed_km_per_s": 7.2, "lifetime_ps": 11, "percent_of_heat": 2.2}, {"branch": 3, "at": "q = (1/9, 1/5, −1/9)", "equivalent_wavevectors": 4, "frequency_cm-1": 97, "speed_km_per_s": 7.9, "lifetime_ps": 4.6, "percent_of_heat": 2.0}, {"branch": 2, "at": "q = (0, 1/5, 1/9)", "equivalent_wavevectors": 4, "frequency_cm-1": 56, "speed_km_per_s": 5.0, "lifetime_ps": 10, "percent_of_heat": 1.8}, {"branch": 3, "at": "q = (0, 1/5, 0)", "equivalent_wavevectors": 2, "frequency_cm-1": 68, "speed_km_per_s": 8.4, "lifetime_ps": 5.7, "percent_of_heat": 1.7}, {"branch": 3, "at": "q = (1/9, 1/5, 0)", "equivalent_wavevectors": 4, "frequency_cm-1": 94, "speed_km_per_s": 8.1, "lifetime_ps": 3.2, "percent_of_heat": 1.5}, {"branch": 2, "at": "q = (1/9, 1/5, 0)", "equivalent_wavevectors": 4, "frequency_cm-1": 59, "speed_km_per_s": 5.1, "lifetime_ps": 7.2, "percent_of_heat": 1.3}], "heat_capacity_weighted_anharmonic_linewidth_percent_of_frequency": 5.9, "that_linewidth_without_four_phonon_scattering_percent": 2.3, "cubic_forces_at_classical_thermal_displacements_percent_of_harmonic": 21, "four_phonon_percent_of_heat_carrying_phonons_scattering": 21, "tunnelling_percent_of_conductivity": 15}, "ground_state": {"method": "r²SCAN+U", "program": "dft", "energy_above_hull_meV_per_atom": 0, "magnetic_order": "none"}, "notes_on_the_results": {"notes": ["The direction of the lowest principal value lies along the normal to a and b.", "The conductivity would be 37% higher without four-phonon scattering, and unchanged in the relaxation-time approximation.", "Our own correction for the longest sound waves, which phono3py's mesh samples poorly, gives 9% of the conductivity.", "The grains' walls are taken to scatter every phonon. The conductivity in grains includes 0.86 W/(m K) of tunnelling, which was calculated again with the walls' scattering added to the modes' widths. The values by axis within one grain include tunnelling.", "Tunnelling isn't calculated again for the mean values without four-phonon scattering and with one isotope of each element, but is held at 0.85 W/(m K).", "By the fitted force constants, the lowest optical mode at Γ is 219 cm⁻¹, with 91% of its kinetic energy on Li (60% on Li3 and 31% on Li1); and the lowest mode of the waves that double the cell, at q = (0, 0, 1/2), is 96 cm⁻¹, moving the atoms mostly along b, with 56% of its kinetic energy on Ni and 41% on O (27% on O2 and 14% on O1). A mode can be low because its atoms are heavy, so these shares needn't show which atom is held most loosely.", "At 600 K its phonons are strongly damped. Heat then also shifts their frequencies, which is left out, and can change the value by a third or more.", "A separate calculation of its harmonic spectrum, by frozen waves, found no imaginary mode at its own wavevectors."]}, "run_times": {"this_property": ["Drawing of randomly displaced supercells: 3 s on 4 vCPUs (AMD EPYC).", "r²SCAN+U single point, 98 runs: from 6 s (48 atoms, 18 k-points) to 32 s (60 atoms, 50 k-points) on 16 vCPUs, summing to 19 min.", "r²SCAN+U single point, 24 runs (36 atoms): from 13 s (16 k-points) to 22 s (24 k-points) on 4 vCPUs (AMD EPYC), summing to 7.2 min.", "r²SCAN+U DFPT permittivity and Born charges with their ground state (12 atoms, 180 k-points, 6×6×6 k-mesh for the field's response in a reduced basis, 800-point k-mesh for the sum of the electric susceptibility): 1.7 min on 16 vCPUs (AMD EPYC).", "phono3py and FourPhonon, phonon Boltzmann transport with three-phonon scattering and randomly sampled four-phonon processes, after a fit of force constants to given forces (12 atoms, 810 three-phonon q-points): 6.6 min on 16 vCPUs (Intel Xeon).", "Together these used 7.6 vCPU-hours."]}}